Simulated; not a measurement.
{"formula": "LaY2Pd", "space_group": "Cmcm", "property": "electric field gradients and quadrupole couplings", "method": {"name": "r²SCAN", "program": "our DFT code", "known_error": "In our tests on 74 crystals, none a known magnet or with a U, 83 quadrupole couplings lay typically 10% from the measured ones, but small ones can be far off, and in four salts with nearly degenerate d orbitals Fe's Mössbauer splittings were mostly 1.6 to 3 times too large."}, "notes": ["The gradients are for atoms at rest. Vzz is the tensor's principal value of largest size. A coupling is the size of eQVzz/h, for the isotope's tabulated quadrupole moment Q (Stone, IAEA, INDC(NDS)-0833, 2021).", "The gradient at Pd is what is left of large parts that cancel. In our repeats of gradients over 0.3 × 10²¹ V/m² that passed our other checks, our DFT code's and VASP's sizes differed by over a quarter at 3 of 36 sites of Pd and 12 of 55 of Pt.", "The gradients are those of the magnetic state, whose order, uneven filling of the orbitals or slight distortion can give a site a gradient or an asymmetry that the structure's symmetry forbids. Where it makes a site's atoms differ, the largest is given. An NQR line leaves out the hyperfine field of that order, which would split it.", "The remaining notes are on the crystal's structure and ground state.", "r²SCAN can give a metal moments that are too large, or that the real one lacks, and can choose the wrong order."], "caution": "Some of these results are doubtful; see the notes after them.", "structure": {"cell": {"a": 3.8, "b": 12.723, "c": 9.863}, "sites": [["La", "4c", 0, 0.0735, 0.25], ["Y", "8f", 0, 0.3577, 0.0664], ["Pd", "4c", 0, 0.7614, 0.25]], "relaxed_in": "r²SCAN", "starting_structure": "a calculated one from the Alexandria database"}, "values": {"sites": {"La": {"Vzz_1e21_V_per_m2": -7.99, "asymmetry": 0.22, "Vzz_axis": "along b", "isotope": "139La", "quadrupole_coupling_size_MHz": 39.8, "highest_NQR_line_MHz": 8.48}, "Y": {"Vzz_1e21_V_per_m2": 1.52, "asymmetry": 0.61}, "Pd": {"Vzz_1e21_V_per_m2": 13.3, "asymmetry": 0.15, "isotope": "105Pd", "quadrupole_coupling_size_MHz": 212, "highest_NQR_line_MHz": 63.4}}}, "ground_state": {"method": "r²SCAN", "program": "our DFT code", "energy_above_hull_meV_per_atom": 34, "magnetic_order": "ferromagnetic", "kind_of_order_is_decided_in_this_method": false}, "notes_on_the_results": {"notes": ["At Y and Pd, a coarser mesh of k-points may change the gradient by up to a quarter, or by 0.04 × 10²¹ V/m² where it is small.", "The remaining notes are on the crystal's structure and ground state.", "Another structure of this formula, one from Alexandria in space group Pnma, lies 22 meV per atom below the crystal."]}, "run_times": {"this_property": ["Our DFT code, r²SCAN single point with electric field gradients, 2 runs (8 atoms, spin-polarised): 1.8 min (800 k-points) and 3.5 min (1,800 k-points) on 16 vCPUs (Intel Xeon)."]}}